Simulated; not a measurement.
{"formula": "KSr4(BO3)3", "space_group": "Ama2", "property": "Seebeck coefficient against doping and temperature", "of": {"carriers": "holes"}, "method": {"name": "Boltzmann equation at a constant relaxation time, on r²SCAN's bands with spin–orbit coupling", "program": "The DFT code and BoltzTraP2 26.3.1", "known_error": "In our only tests with gaps over 1 eV in r²SCAN, on three oxides and TiCoSb, whose gaps reach 2.2 eV, it fell short of all 14 measured coefficients, typically by a third. Our checks add no k-points between the lines that a note describes, so a value can occasionally be off by several times what they show, above all where many bands cross near an edge, as in a supercell."}, "notes": ["Each mass is that of one parabolic band with as many holes and the same conductivity or Seebeck coefficient.", "The values without an axis are for grains of all orientations side by side.", "While one sign of carrier conducts, the coefficient depends on how the relaxation time changes with energy, and not on its length. The second set of values has scattering in proportion to the density of states, which in doped crystals missed measurements by more, nearly always falling short, and sometimes had the wrong sign.", "The highest power factor is sought among the dopings of 10¹⁷ to 10²¹ per cm³ that give the coefficient the carriers' own sign, and leave the Fermi level within 0.5 eV of the gap.", "Doping only moves the Fermi level in the static crystal's bands, which is crude at 10²¹ per cm³. Phonon drag and polarons are left out, and whether the crystal can be so doped or so heated isn't calculated.", "The remaining notes are on the crystal's structure and ground state.", "The gap in r²SCAN is typically 20 to 30% too narrow, by our tests."], "caution": "Some of these results are doubtful; see the notes after them.", "values": {"net_doping_per_cm3": [1e+18, 1e+19, 1e+20, 1e+21], "seebeck_coefficient_microvolt_per_K": {"300 K": [715, 517, 319, 128], "600 K": [761, 563, 364, 162], "900 K": [783, 584, 386, 183]}, "seebeck_coefficient_with_scattering_by_density_of_states_microvolt_per_K": {"300 K": [663, 465, 268, 88], "600 K": [738, 540, 341, 145], "900 K": [775, 577, 378, 180]}, "seebeck_coefficient_by_axis_microvolt_per_K": {"a": {"300 K": [713, 515, 317, 120], "600 K": [751, 552, 353, 148], "900 K": [766, 568, 369, 163]}, "b": {"300 K": [750, 552, 357, 190], "600 K": [805, 607, 408, 207], "900 K": [812, 613, 414, 210]}, "c": {"300 K": [706, 507, 310, 120], "600 K": [760, 561, 363, 162], "900 K": [799, 601, 402, 206]}}, "conductivity_over_relaxation_time_1e18_per_ohm_m_s": {"300 K": [0.003, 0.03, 0.29, 2.3], "600 K": [0.0016, 0.016, 0.16, 1.4], "900 K": [0.0011, 0.011, 0.11, 0.96]}, "conductivity_over_relaxation_time_by_axis_1e18_per_ohm_m_s": {"a": {"300 K": [0.0056, 0.056, 0.55, 4.3], "600 K": [0.0029, 0.029, 0.28, 2.4], "900 K": [0.0019, 0.018, 0.18, 1.6]}, "b": {"300 K": [0.00092, 0.0092, 0.09, 0.77], "600 K": [0.00071, 0.0071, 0.071, 0.67], "900 K": [0.00058, 0.0058, 0.058, 0.55]}, "c": {"300 K": [0.0024, 0.024, 0.23, 1.7], "600 K": [0.0012, 0.012, 0.12, 1.0], "900 K": [0.00087, 0.0086, 0.085, 0.76]}}, "fermi_level_below_the_valence_band_top_eV": {"300 K": [-0.17, -0.11, -0.05, 0.02], "600 K": [-0.39, -0.27, -0.15, -0.02], "900 K": [-0.62, -0.44, -0.26, -0.07]}, "conductivity_mass_in_electron_masses": {"300 K": [9.4, 9.4, 9.7, 12], "600 K": [18, 18, 18, 21], "900 K": [26, 26, 26, 29]}, "seebeck_mass_in_electron_masses": {"300 K": [5.6, 5.6, 5.5, 4.9], "600 K": [4.0, 4.0, 3.9, 3.4], "900 K": [3.1, 3.1, 3.1, 2.8]}, "highest_power_factor_over_relaxation_time_1e10_W_per_m_K2_s": {"300 K": 4.4, "600 K": 3.7, "900 K": 3.3}, "doping_at_that_power_factor_per_cm3": {"300 K": 5e+20, "600 K": 7e+20, "900 K": 8e+20}, "seebeck_coefficient_at_that_power_factor_microvolt_per_K": {"300 K": 187, "600 K": 200, "900 K": 204}, "gap_of_these_bands_eV": 4.97}, "structure": {"cell": {"a": 11.033, "b": 11.971, "c": 6.89}, "sites": [["K", "4b", 0.25, 0.0832, 0.0024], ["Sr", "4a", 0, 0, 0.4566], ["Sr", "4b", 0.25, 0.3544, 0.2362], ["Sr", "8c", 0.0298, 0.2851, 0.6031], ["B", "4a", 0, 0, 0.8867], ["B", "4b", 0.25, 0.1246, 0.43], ["B", "4b", 0.25, 0.3296, 0.8153], ["O", "4a", 0, 0, 0.0858], ["O", "4b", 0.25, 0.0454, 0.5723], ["O", "4b", 0.25, 0.3541, 0.6206], ["O", "8c", 0.0257, 0.4022, 0.2865], ["O", "8c", 0.1419, 0.1659, 0.3501], ["O", "8c", 0.1419, 0.3132, 0.916]], "relaxed_in": "r²SCAN", "starting_structure": "a measured one from the Crystallography Open Database"}, "ground_state": {"method": "r²SCAN", "program": "dft", "energy_above_hull_meV_per_atom": 0, "magnetic_order": "none"}, "notes_on_the_results": {"notes": ["The holes are so heavy that they may hop rather than move in bands, which the calculation assumes.", "The bands have a gap of 4.97 eV, against a gap of 4.97 eV without spin–orbit coupling.", "Within 0.3 eV of their top, the valence bands have maxima at the zone-boundary point k = (0, 1, 0) (one valley) and at the zone-boundary point k = (0.5, 0, 0) (one valley, 0.07 eV lower). Here k is in the reciprocal axes of the conventional cell. Valleys with a barrier of under 15 meV between them count as one. Where two bands cross, the interpolation can make the crossing look like a valley.", "The sums count the calculated bands' states within 1.2 eV of the band edges, with BoltzTraP2's limit on the Fermi function's argument (fd._FD_XMAX) set to 60. For the second set, our script finds the mean squared velocity at each energy in bins of 0.005 meV, on up to eight randomly shifted k-meshes.", "BoltzTraP2 interpolated the bands from 167 k-points that symmetry leaves distinct, and misses further points near the edges by about 1 meV. The crystal's lattice planes lie up to 11.0 Å apart, so each k-point near a band edge was put on a line of 12 across the zone, at right angles to those planes. As a check, the sums were repeated with lines of half as many, and with a Fourier series that is smoother from one line to the next, each time with other random shifts. That changes the given tables of Seebeck coefficients and conductivities by 5% or less, with a coefficient's size taken as at least 86 μV/K and at most 500."]}, "run_times": {"this_property": ["r²SCAN+SOC single point with band energies, 3 runs (34 atoms, 24 k-points): from 41 s (bands at 9 k-points) to 74 s (bands at 26 k-points) on 16 vCPUs, summing to 3.0 min.", "r²SCAN+SOC single point with band energies (34 atoms, 24 k-points, bands at 111 k-points): 4.2 min on 16 vCPUs (Intel Xeon).", "BoltzTraP2, band interpolation and Boltzmann transport, 3 runs (34 atoms, 42 bands): from 36 s to 40 s (both of those: 167 irreducible k-points) on 4 vCPUs (AMD EPYC), summing to 1.9 min.", "BoltzTraP2, band interpolation and search for valleys (34 atoms, 42 bands, 62 irreducible k-points): 2 s on 4 vCPUs (Intel Xeon).", "Together these used 2.0 vCPU-hours."]}}